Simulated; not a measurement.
{"formula": "La2TiO5", "space_group": "Pnma", "property": "surface energy and band edges", "of": {"face": "(2 1 0)", "termination": "O, with 2 O at 0.13 Å beneath it as cut"}, "method": {"name": "r²SCAN on a slab, with HSE06 for the band edges that are marked so", "program": "dft", "known_error": "In our tests on ten faces, ionisation energies were on average 0.4 eV off in HSE06 and 0.8 in r²SCAN, and up to 1.1 and 1.7 too low (MgO), and seven faces' affinities 0.3 and 0.4 eV off on average, and up to 0.9 and 1.2; the surface energy is untested."}, "notes": ["The cut breaks 10.3 La–O (2.39 to 2.52 Å) and 2.6 Ti–O (2.03 Å) bonds per nm², for the two new faces together.", "The slab is bare and stoichiometric. A learned potential (PET-OMat) chose its cut and starting positions, from which r²SCAN relaxed it, with its middle held. A reconstruction may have been missed.", "The remaining notes are on the crystal's structure and ground state.", "In a wide-gap oxide of Ti, V, Nb, Ta, Mo or W, the gap in r²SCAN is typically 0 to 15% below the measured edge of absorption, by our tests."], "values": {"surface_energy_J_per_m2": 0.67, "ionisation_energy_eV": 5.97, "electron_affinity_eV": 2.13, "ionisation_energy_hse06_eV": 6.68, "electron_affinity_hse06_eV": 1.56, "gap_at_face_eV": 3.84, "tensile_surface_stress_averaged_over_directions_N_per_m": 1.7, "outer_atoms_move_out_from_slab_middle_A": {"O": 0.06}}, "structure": {"cell": {"a": 11.037, "b": 3.929, "c": 11.432}, "sites": [["La", "4c", 0.096, 0.25, 0.2157], ["La", "4c", 0.1364, 0.25, 0.5607], ["Ti", "4c", 0.1934, 0.25, 0.8722], ["O", "4c", 0.0384, 0.25, 0.83], ["O", "4c", 0.2264, 0.25, 0.0337], ["O", "4c", 0.2618, 0.25, 0.3758], ["O", "4c", 0.281, 0.25, 0.7298], ["O", "4c", 0.4915, 0.25, 0.102]], "relaxed_in": "r²SCAN", "starting_structure": "a measured one from the Crystallography Open Database", "slab": {"atoms": 192, "thickness_A": 19.2, "surface_cell": {"a": 11.43, "b": 13.55, "gamma": 90.0}}}, "ground_state": {"method": "r²SCAN", "program": "dft", "energy_above_hull_meV_per_atom": 0, "magnetic_order": "none"}, "run_times": {"this_property": ["The learned potential PET-OMat, first guess at the structure, which DFT may not use (32 atoms): 8 s on 4 vCPUs (AMD EPYC).", "The learned potential PET-OMat, screening and relaxations of candidate slabs, 3 runs (at most 128 atoms): from 1.8 min (1 face) to 12 min (14 faces) on 16 vCPUs, summing to 18 min.", "r²SCAN relaxation in a fixed cell, 6 runs (cell with vacuum): from 96 s (32 atoms, 10 k-points, 6 steps) to 85 min (192 atoms, 4 k-points, 8 steps) on 16 vCPUs (AMD EPYC), summing to 2.2 h.", "r²SCAN single point, 7 runs (cell with vacuum): from 27 s (64 atoms, 4 k-points) to 26 min (192 atoms, 4 k-points) on 16 vCPUs (AMD EPYC), summing to 38 min.", "r²SCAN single point, 5 runs (32 atoms): from 35 s (36 k-points) to 93 s (12 k-points, cell with vacuum) on 4 vCPUs (AMD EPYC), summing to 4.4 min.", "r²SCAN single point with band energies (192 atoms, 4 k-points, bands at 12 k-points, cell with vacuum): 11 min on 32 vCPUs (AMD EPYC).", "r²SCAN single point with band energies, 2 runs (32 atoms, bands at 1 k-point): 26 s (12 k-points) and 35 s (24 k-points) on 4 vCPUs (AMD EPYC).", "r²SCAN single point with band energies, 2 runs (12 k-points, bands at 21 k-points, cell with vacuum): 3.8 min (64 atoms) and 4.4 min (96 atoms) on 16 vCPUs (AMD EPYC).", "HSE06 single point with band energies (32 atoms, 12 k-points, bands at 2 k-points): 3.1 min on 16 vCPUs (AMD EPYC).", "HSE06 single point (128 atoms, 2 k-points, cell with vacuum): 3.0 h on 32 vCPUs (Intel Xeon).", "HSE06 single point, 2 runs (cell with vacuum): 6.1 min (32 atoms, 8 k-points) and 23 min (64 atoms, 4 k-points) on 16 vCPUs (AMD EPYC).", "Together these used 164 vCPU-hours.", "These runs were for 3 cuts of its faces together."]}}